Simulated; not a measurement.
{"formula": "Mg3TcH7", "space_group": "P6_3/mmc", "property": "Bader charges", "method": {"name": "r²SCAN, with Bader's analysis of the density", "program": "our DFT code", "known_error": "In our tests on over 100 crystals, our DFT code's and VASP's mean charges of an element differed by 0.01 e in the median, and by about 0.3 e at most, in perchlorates, where our DFT code's match a calculation with all the electrons."}, "notes": ["Sites are numbered by element in the order of the structure's list, and are given only where an element's atoms differ by 0.05 e or more.", "A Bader charge is not an oxidation state: in a salt it's usually smaller, and in an alloy it also counts how the atoms share the space.", "Our own script averages the atoms' charges, and gives any maximum of the density on a bond between two like atoms of a non-metal or metalloid to those atoms.", "The remaining notes are on the crystal's structure and ground state.", "The gap in r²SCAN is typically 20 to 30% too narrow, by our tests."], "values": {"mean_charges_e": {"Mg": 1.67, "Tc": -0.39, "H": -0.66}, "charges_of_unlike_sites_e": {"H1": -0.86, "H2": -0.62}, "mean_basin_volumes_Å3": {"Mg": 6.0, "Tc": 18.7, "H": 9.7}}, "structure": {"cell": {"a": 4.806, "c": 10.461}, "sites": [["Mg", "2b", 0, 0, 0.25], ["Mg", "4f", "1/3", "2/3", 0.0679], ["Tc", "2a", 0, 0, 0], ["H", "2c", "1/3", "2/3", 0.25], ["H", "12k", 0.1685, 0.337, 0.5984]], "relaxed_in": "r²SCAN", "starting_structure": "a calculated one from the Materials Project"}, "ground_state": {"method": "r²SCAN", "program": "our DFT code", "energy_above_hull_meV_per_atom": 0, "magnetic_order": "none"}, "run_times": {"this_property": ["Our DFT code, r²SCAN single point with Bader charges (22 atoms, 256 k-points): 36 s on 4 vCPUs (Intel Xeon)."]}}